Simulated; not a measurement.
{"formula": "LaCuSi", "space_group": "P6_3/mmc", "property": "electric field gradients and quadrupole couplings", "method": {"name": "r²SCAN", "program": "our DFT code", "known_error": "In our tests on 74 crystals, 83 quadrupole couplings of various elements lay typically 10% from the measured ones, and within 25% four times in five, though small ones can be far off."}, "notes": ["The gradients are for atoms at rest. Vzz is the tensor's principal value of largest size. A coupling is the size of eQVzz/h, for the isotope's tabulated quadrupole moment Q (Stone, IAEA, INDC(NDS)-0833, 2021)."], "caution": "Some of these results are doubtful; see the notes after them.", "structure": {"cell": {"a": 4.215, "c": 8.389}, "sites": [["La", "2a", 0, 0, 0], ["Cu", "2c", "1/3", "2/3", 0.25], ["Si", "2d", "1/3", "2/3", 0.75]], "relaxed_in": "r²SCAN", "starting_structure": "a measured one from the Crystallography Open Database"}, "values": {"sites": {"La": {"Vzz_1e21_V_per_m2": -4.8, "asymmetry": 0.0, "isotope": "139La", "quadrupole_coupling_size_MHz": 23.9, "highest_NQR_line_MHz": 5.12}, "Cu": {"Vzz_1e21_V_per_m2": 9.41, "asymmetry": 0.0, "Vzz_axis": "along c", "isotope": "63Cu", "quadrupole_coupling_size_MHz": 50.1, "highest_NQR_line_MHz": 25.0}, "Si": {"Vzz_1e21_V_per_m2": -0.87, "asymmetry": 0.0}}}, "ground_state": {"method": "r²SCAN", "program": "our DFT code", "energy_above_hull_meV_per_atom": 0, "magnetic_order": "none"}, "notes_on_the_results": {"notes": ["By Löwdin's projections, Cu's d orbitals hold 9.69 electrons, and dxy + dx²−y² − (dxz + dyz)/2 − dz² is −0.04, with z along the axis of Vzz. These counts move charge from anions to cations, so they compare only between sites with like neighbours, and to about 0.03 electron. A positive imbalance makes Vzz more positive, but uneven p orbitals, which aren't counted, often outweigh it.", "At La and Si, a coarser mesh of k-points may change the gradient by up to a quarter, or by 0.04 × 10²¹ V/m² where it is small.", "The remaining notes are on the crystal's structure and ground state.", "An estimate puts this formula's other structure higher. It rests on a stored DFT result in VASP's r²SCAN, shifted by a fit to the scale of our DFT code's r²SCAN. Only the shift depends on a structure that a learned potential relaxed."]}, "run_times": {"this_property": ["Our DFT code, r²SCAN single point with electric field gradients, 2 runs (6 atoms): 22 s (1,800 k-points) and 34 s (3,610 k-points) on 4 vCPUs (Intel Xeon).", "Our DFT code, r²SCAN single point (6 atoms, 864 k-points): 8 s on 4 vCPUs (AMD EPYC).", "Together these used 4.3 vCPU-minutes."]}}